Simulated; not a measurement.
{"formula": "CaIrB", "space_group": "Cmce", "property": "electric field gradients and quadrupole couplings", "method": {"name": "r²SCAN", "program": "dft", "known_error": "These runs use's own PAW data, which differ from the ground state's."}, "notes": ["The gradients are for atoms at rest. Vzz is the tensor's principal value of largest size. A coupling is the size of eQVzz/h, for the isotope's tabulated quadrupole moment Q (Stone, IAEA, INDC(NDS)-0833, 2021).", "Spin–orbit coupling is left out, which can move the gradients at and beside Ir. In our tests it moved some heavy elements' by next to nothing, and Bi's in Bi₂Se₃ by over half."], "caution": "Some of these results are doubtful; see the notes after them.", "structure": {"cell": {"a": 8.862, "b": 7.091, "c": 6.86}, "sites": [["Ca", "8d", 0.1904, 0, 0], ["Ir", "8f", 0, 0.1428, 0.3656], ["B", "8f", 0, 0.1463, 0.666]], "relaxed_in": "r²SCAN", "starting_structure": "a calculated one from the Alexandria database"}, "values": {"sites": {"Ca": {"Vzz_1e21_V_per_m2": -2.59, "asymmetry": 0.4, "isotope": "43Ca", "quadrupole_coupling_size_MHz": 2.56, "highest_NQR_line_MHz": 0.54}, "Ir": {"Vzz_1e21_V_per_m2": -58.0, "asymmetry": 0.23, "Vzz_axis": "towards a neighbouring B", "isotope": "191Ir", "quadrupole_coupling_size_MHz": 1145, "highest_NQR_line_MHz": 578}, "B": {"Vzz_1e21_V_per_m2": -1.92, "asymmetry": 0.95, "isotope": "11B", "quadrupole_coupling_size_MHz": 1.89, "highest_NQR_line_MHz": 1.08}}}, "ground_state": {"method": "r²SCAN", "program": "dft", "energy_above_hull_meV_per_atom": 16, "magnetic_order": "none"}, "notes_on_the_results": {"notes": ["By Löwdin's projections in the DFT code, Ir's d orbitals hold 8.00 electrons, and dxy + dx²−y² − (dxz + dyz)/2 − dz² is +0.32, with z along the axis of Vzz. These counts move charge from anions to cations, so they compare only between sites with like neighbours, and to about 0.03 electron. A positive imbalance makes Vzz more positive, but uneven p orbitals, which aren't counted, often outweigh it.", "The gradient at Ir is less sure than the known error says.", "At Ca and B, a coarser mesh of k-points may change the gradient by up to a quarter, or by 0.04 × 10²¹ V/m² where it is small.", "Where the asymmetry is near 1, Vzz's sign and axis say little."]}, "run_times": {"this_property": ["r²SCAN single point with electric field gradients (12 atoms, 1,008 k-points): 1.7 min on 4 vCPUs (Intel Xeon).", "r²SCAN single point with electric field gradients on a coarser k-mesh as a check (12 atoms, 392 k-points): 49 s on 4 vCPUs (Intel Xeon).", "r²SCAN single point (12 atoms, 392 k-points): 27 s on 4 vCPUs (AMD EPYC).", "Together these used 12 vCPU-minutes."]}}